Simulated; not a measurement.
{"formula": "SrCuNiF6", "space_group": "C2", "property": "magnetic ground state among collinear orders", "method": {"name": "r²SCAN+U (U = 3 eV on Cu and 2.4 eV on Ni)", "program": "dft", "known_error": "On oxides and halides with a U in our tests, it told rightly whether a magnet has a net moment or is an antiferromagnet in 158 of 184, missed measured ordered moments by 0.3 μB on average, and gave an order to 10 of 11 that really have none. Its competing phases and elements may have used one too. Put on one zero, their energies agreed within 0.13 meV per atom in nine of ten, but about one magnetic run in fifty ended in another state."}, "notes": ["The moments are spins alone, and a site's is that within a sphere whose radius is about 0.4 of its atom's shortest bond.", "A label such as F1 counts that element's sites, in the structure's order.", "In our tests on five chlorides and bromides, the gap in r²SCAN with a U was up to 1.5 eV too narrow. We have tested no fluoride, whose gap may be several eV too narrow.", "Where Cu is beyond divalent, the gap and the moments can be false: r²SCAN with a U gave both to LaCuO₃, whose films are paramagnetic metals (Wang et al., arXiv:2504.07369, 2025)."], "caution": "Some of these results are doubtful; see the notes after them.", "structure": {"cell": {"a": 5.392, "b": 8.896, "c": 5.248, "beta": 91.97}, "sites": [["Sr", "2a", 0, 0, 0], ["Cu", "2b", 0, 0.3277, 0.5], ["Ni", "2b", 0, 0.6639, 0.5], ["F", "4c", 0.1345, 0.4893, 0.7104], ["F", "4c", 0.1678, 0.8085, 0.7325], ["F", "4c", 0.1814, 0.1756, 0.6954]], "relaxed_in": "r²SCAN+U (U = 3 eV on Cu and 2.4 eV on Ni)", "starting_structure": "a calculated one from the Alexandria database"}, "values": {"magnetic_order": "ferromagnetic", "kind_of_order_is_decided_in_this_method": false, "net_moment_μB_per_formula_unit": 3.0, "magnetisation_T": 0.28, "site_moments_μB": {"Cu": 0.82, "Ni": 1.74, "F1": 0.07, "F2": 0.03, "F3": 0.07}, "list_of_orders": [{"order": "spins opposed in all of the Cu–Ni pairs at 2.99 Å, none at 3.06 Å and none of the Cu–Cu pairs at 5.25 Å", "energy_meV_per_magnetic_atom": -0.3}, {"order": "spins opposed in all of the Cu–Ni pairs at 2.99 Å, none at 3.06 Å and all of the Cu–Cu pairs at 5.25 Å", "energy_meV_per_magnetic_atom": -0.2}, {"order": "spins opposed in none of the Cu–Ni pairs at 2.99 Å, none at 3.06 Å and all of the Cu–Cu pairs at 5.25 Å", "energy_meV_per_magnetic_atom": 0.0}, {"order": "parallel spins", "energy_meV_per_magnetic_atom": 0}, {"order": "Cu opposed to Ni (spins opposed in all of the Cu–Ni pairs at 2.99 Å, all at 3.06 Å and none of the Cu–Cu pairs at 5.25 Å)", "energy_meV_per_magnetic_atom": 0.4}]}, "ground_state": {"method": "r²SCAN+U", "program": "dft", "energy_above_hull_meV_per_atom": 34}, "notes_on_the_results": {"notes": ["By their coarse meshes of k-points, the list's energies can be several meV off.", "The lowest orders that were compared lie within 1 meV per magnetic atom of each other, so in this method the crystal would order only below about 10 K, if at all, unless other pairs of spins couple more strongly.", "The magnetic order is undecided, since the lowest states are too close to rank with confidence. One of them has opposed spins and no net moment, and the values are for another.", "No state is clearly lower than this one, of those found from 13 collinear starts. The list's distances and energies, per Cu or Ni atom, are from rougher runs with fewer k-points, on the structure relaxed from parallel spins. With the full k-points, and relaxed only where that promised a gain, the best other state lies 0.3 meV per Cu or Ni atom lower. That is so slight that parallel spins are shown by convention. The gap depends on the order: in r²SCAN+U and on the same k-points, another state, with opposed spins and no net moment, has a gap that is 0.08 eV wider. In the rougher runs, an opposed order at +0.4 meV per Cu or Ni atom has a gap in r²SCAN+U that is 0.14 eV wider than parallel spins'. The list leaves out further states, from +0.1 up.", "The electrons with a U may settle in several states, and this is the lowest that a search found in this cell."]}}